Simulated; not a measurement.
{"material": "amorphous Hf₀.₈Y₀.₂O₁.₉ on 4H-SiC", "family": "amorphous insulators on GaN and silicon carbide", "design": {"channel": "4H-SiC", "host": "Hf", "guest": "Y", "share": 0.2, "nitrogen": 0}, "what": "one periodic stack of amorphous Hf₀.₈Y₀.₂O₁.₉ and 4H-SiC(0001), with two interfaces", "formula": "Hf24Y6C120H24O69Si120", "method": "Quenched from the melt with the learned potential PET-MAD, and partly relaxed in r²SCAN with the channel's inner planes held. The barriers use this stack's line-up, HSE06 edges for the channel, and dielectric-dependent PBE0 edges for the vibrating glass. The channel is two mirrored halves, whose backs are capped with hydrogen and face each other across a gap.", "check_against_measurements": {"summary": "Barriers for holes were compared with 18 photoemission values from three groups, mostly of simple oxides on GaN. A change of insulator within one group's values was 0.63 eV off, against 1.03 eV for predicting no change, but among the metal oxides alone it was hardly better than predicting no change. Barriers for electrons failed the same check (1.6 eV off, no better than no change), and oxynitrides, the interface's own dipole and the other properties are unchecked.", "properties": {"barrier for holes": {"bar": "missed, with an error in a change of 0.63 eV, where 0.5 was allowed and predicting no change gives 1.03", "least_change_taken_as_resolved": "0.65 eV"}}, "failed": {"barrier for electrons": "an error in a change of 1.63 eV, against a bar of 0.50 and 1.60 for predicting no change"}}, "known_limit": "Against 12 measured cases on GaN and SiC, ten of this method's conduction edges were within about 0.8 eV, as often high as low. MgO's was about 3 eV too low, and that of an oxide of Al and Ti 1.5 eV too high. So a change in the barrier for electrons between insulators was no better than predicting none.", "caveats": ["By our own rule, a cell is partly crystallised if its cations' strongest Bragg peak is over half a perfect crystal's. Glassy ones have 0.15 to 0.4 of it, and some lie between.", "The hybrid's gaps of these glasses can miss those of real films by about 2 eV either way. Silica's is 9.9 eV against a measured 8.9 (Afanas'ev and Stesmans, 2000), and MgO's barriers on GaN are 2.3 eV for holes and 0.1 for electrons, against a measured 1.2 and 2.8 (Supardan and colleagues, 2019)."], "against_photoemission": "This very pair wasn't compared. In the check's HfO₂ on 4H-SiC, the insulator's conduction edge over the channel's valence edge is 0.23 eV above one group's measured value, and the barrier for holes is 0.57 eV above one group's measured value. This design may miss by another amount.", "quench_ps": 13.8, "partly_crystallised": false, "strongest_bragg_peak_of_the_cations": 0.297, "barriers_ev": {"electrons": 0.827, "holes": 2.316}, "r2scan_gap_at_one_k_point_ev": 3.021, "largest_force_left_ev_angstrom": 0.051, "structure_from_learned_potential": {"lattice_angstrom": [[9.228, 5.328, 0.0], [-9.228, 5.328, 0.0], [0.0, 0.0, 42.241]], "sites_fractional": [["Si", 0.0029, 0.5025, 0.6496], ["Si", 0.1675, 0.8377, 0.6484], ["Si", 0.9984, 0.0006, 0.6489], ["Si", 0.1702, 0.3405, 0.6478], ["Si", 0.3351, 0.6727, 0.6494], ["Si", 0.3306, 0.1677, 0.65], ["Si", 0.5009, 0.5028, 0.6483], ["Si", 0.6644, 0.8356, 0.6484], ["Si", 0.5008, 0.0012, 0.6496], ["Si", 0.6681, 0.3365, 0.6495], ["Si", 0.8366, 0.6696, 0.6478], ["Si", 0.8343, 0.1703, 0.6492], ["C", 0.1674, 0.6699, 0.6346], ["C", 0.3341, 0.0038, 0.6345], ["C", 0.1667, 0.17, 0.6345], ["C", 0.3361, 0.5062, 0.6338], ["C", 0.4988, 0.8356, 0.6333], ["C", 0.4988, 0.3336, 0.6346], ["C", 0.6678, 0.6688, 0.6338], ["C", 0.8329, 0.0024, 0.6345], ["C", 0.6672, 0.1691, 0.6346], ["C", 0.8357, 0.5009, 0.6341], ["C", 0.0017, 0.8364, 0.6332], ["C", 0.0016, 0.3365, 0.6338], ["Si", 0.1667, 0.6672, 0.5895], ["Si", 0.3336, 0.0009, 0.5895], ["Si", 0.1668, 0.1672, 0.5894], ["Si", 0.334, 0.5015, 0.5891], ["Si", 0.4994, 0.8336, 0.5891], ["Si", 0.4995, 0.3329, 0.5896], ["Si", 0.6667, 0.6669, 0.5892], ["Si", 0.8332, 0.0005, 0.5895], ["Si", 0.6667, 0.167, 0.5896], ["Si", 0.8338, 0.4997, 0.5893], ["Si", 0.0003, 0.8338, 0.589], ["Si", 0.0, 0.3339, 0.5893], ["C", 0.1667, 0.5, 0.5744], ["C", 0.3333, 0.8333, 0.5744], ["C", 0.1667, 1.0, 0.5744], ["C", 0.3333, 0.3333, 0.5744], ["C", 0.5, 0.6667, 0.5744], ["C", 0.5, 0.1667, 0.5744], ["C", 0.6667, 0.5, 0.5744], ["C", 0.8333, 0.8333, 0.5744], ["C", 0.6667, 1.0, 0.5744], ["C", 0.8333, 0.3333, 0.5744], ["C", 0.0, 0.6667, 0.5744], ["C", 0.0, 0.1667, 0.5744], ["Si", 0.1667, 0.5, 0.5295], ["Si", 0.3333, 0.8333, 0.5295], ["Si", 0.1667, 1.0, 0.5295], ["Si", 0.3333, 0.3333, 0.5295], ["Si", 0.5, 0.6667, 0.5295], ["Si", 0.5, 0.1667, 0.5295], ["Si", 0.6667, 0.5, 0.5295], ["Si", 0.8333, 0.8333, 0.5295], ["Si", 0.6667, 1.0, 0.5295], ["Si", 0.8333, 0.3333, 0.5295], ["Si", 0.0, 0.6667, 0.5295], ["Si", 0.0, 0.1667, 0.5295], ["C", 0.1667, 0.6667, 0.5146], ["C", 0.3333, 0.0, 0.5146], ["C", 0.1667, 0.1667, 0.5146], ["C", 0.3333, 0.5, 0.5146], ["C", 0.5, 0.8333, 0.5146], ["C", 0.5, 0.3333, 0.5146], ["C", 0.6667, 0.6667, 0.5146], ["C", 0.8333, 0.0, 0.5146], ["C", 0.6667, 0.1667, 0.5146], ["C", 0.8333, 0.5, 0.5146], ["C", 0.0, 0.8333, 0.5146], ["C", 0.0, 0.3333, 0.5146], ["Si", 0.1667, 0.6667, 0.4699], ["Si", 0.3333, 0.0, 0.4699], ["Si", 0.1667, 0.1667, 0.4699], ["Si", 0.3333, 0.5, 0.4699], ["Si", 0.5, 0.8333, 0.4699], ["Si", 0.5, 0.3333, 0.4699], ["Si", 0.6667, 0.6667, 0.4699], ["Si", 0.8333, 0.0, 0.4699], ["Si", 0.6667, 0.1667, 0.4699], ["Si", 0.8333, 0.5, 0.4699], ["Si", 0.0, 0.8333, 0.4699], ["Si", 0.0, 0.3333, 0.4699], ["C", 1.0, 0.5, 0.4552], ["C", 0.1667, 0.8333, 0.4552], ["C", 0.0, 0.0, 0.4552], ["C", 0.1667, 0.3333, 0.4552], ["C", 0.3333, 0.6667, 0.4552], ["C", 0.3333, 0.1667, 0.4552], ["C", 0.5, 0.5, 0.4552], ["C", 0.6667, 0.8333, 0.4552], ["C", 0.5, 1.0, 0.4552], ["C", 0.6667, 0.3333, 0.4552], ["C", 0.8333, 0.6667, 0.4552], ["C", 0.8333, 0.1667, 0.4552], ["Si", 1.0, 0.5, 0.4103], ["Si", 0.1667, 0.8333, 0.4103], ["Si", 0.0, 0.0, 0.4103], ["Si", 0.1667, 0.3333, 0.4103], ["Si", 0.3333, 0.6667, 0.4103], ["Si", 0.3333, 0.1667, 0.4103], ["Si", 0.5, 0.5, 0.4103], ["Si", 0.6667, 0.8333, 0.4103], ["Si", 0.5, 1.0, 0.4103], ["Si", 0.6667, 0.3333, 0.4103], ["Si", 0.8333, 0.6667, 0.4103], ["Si", 0.8333, 0.1667, 0.4103], ["C", 0.1667, 0.6667, 0.3954], ["C", 0.3333, 0.0, 0.3954], ["C", 0.1667, 0.1667, 0.3954], ["C", 0.3333, 0.5, 0.3954], ["C", 0.5, 0.8333, 0.3954], ["C", 0.5, 0.3333, 0.3954], ["C", 0.6667, 0.6667, 0.3954], ["C", 0.8333, 0.0, 0.3954], ["C", 0.6667, 0.1667, 0.3954], ["C", 0.8333, 0.5, 0.3954], ["C", 0.0, 0.8333, 0.3954], ["C", 0.0, 0.3333, 0.3954], ["H", 0.1667, 0.6667, 0.3701], ["H", 0.3333, 0.0, 0.3701], ["H", 0.1667, 0.1667, 0.3701], ["H", 0.3333, 0.5, 0.3701], ["H", 0.5, 0.8333, 0.3701], ["H", 0.5, 0.3333, 0.3701], ["H", 0.6667, 0.6667, 0.3701], ["H", 0.8333, 0.0, 0.3701], ["H", 0.6667, 0.1667, 0.3701], ["H", 0.8333, 0.5, 0.3701], ["H", 0.0, 0.8333, 0.3701], ["H", 0.0, 0.3333, 0.3701], ["Si", 0.0012, 0.5031, 0.0012], ["Si", 0.1665, 0.8359, 0.9996], ["Si", 0.999, 0.0031, 0.0001], ["Si", 0.1679, 0.3361, 1.0], ["Si", 0.3335, 0.6698, 0.9992], ["Si", 0.328, 0.1624, 0.0005], ["Si", 0.5009, 0.5029, 1.0], ["Si", 0.6675, 0.8403, 0.9995], ["Si", 0.4988, 0.9992, 0.9985], ["Si", 0.6587, 0.3301, 0.0001], ["Si", 0.8331, 0.666, 0.0007], ["Si", 0.8335, 0.1734, 0.9992], ["C", 0.1678, 0.6699, 0.0147], ["C", 0.3338, 0.9998, 0.0147], ["C", 0.1646, 0.1685, 0.015], ["C", 0.3341, 0.5031, 0.0142], ["C", 0.4996, 0.8342, 0.0143], ["C", 0.4947, 0.3336, 0.0148], ["C", 0.6671, 0.6708, 0.0141], ["C", 0.833, 0.0044, 0.0142], ["C", 0.6641, 0.1662, 0.0143], ["C", 0.8311, 0.4984, 0.0148], ["C", 0.9991, 0.8352, 0.0146], ["C", 0.0019, 0.3365, 0.0148], ["Si", 0.1672, 0.6675, 0.0595], ["Si", 0.3338, 0.9999, 0.0594], ["Si", 0.1662, 0.1671, 0.0597], ["Si", 0.3335, 0.5005, 0.0594], ["Si", 0.4999, 0.8334, 0.0594], ["Si", 0.4989, 0.3333, 0.0596], ["Si", 0.6666, 0.6676, 0.0594], ["Si", 0.8331, 0.0007, 0.0593], ["Si", 0.6659, 0.1662, 0.0592], ["Si", 0.8329, 0.4995, 0.0596], ["Si", 1.0, 0.8338, 0.0595], ["Si", 0.0003, 0.3336, 0.0596], ["C", 0.1667, 0.5, 0.0744], ["C", 0.3333, 0.8333, 0.0744], ["C", 0.1667, 1.0, 0.0744], ["C", 0.3333, 0.3333, 0.0744], ["C", 0.5, 0.6667, 0.0744], ["C", 0.5, 0.1667, 0.0744], ["C", 0.6667, 0.5, 0.0744], ["C", 0.8333, 0.8333, 0.0744], ["C", 0.6667, 1.0, 0.0744], ["C", 0.8333, 0.3333, 0.0744], ["C", 0.0, 0.6667, 0.0744], ["C", 0.0, 0.1667, 0.0744], ["Si", 0.1667, 0.5, 0.1192], ["Si", 0.3333, 0.8333, 0.1192], ["Si", 0.1667, 1.0, 0.1192], ["Si", 0.3333, 0.3333, 0.1192], ["Si", 0.5, 0.6667, 0.1192], ["Si", 0.5, 0.1667, 0.1192], ["Si", 0.6667, 0.5, 0.1192], ["Si", 0.8333, 0.8333, 0.1192], ["Si", 0.6667, 1.0, 0.1192], ["Si", 0.8333, 0.3333, 0.1192], ["Si", 0.0, 0.6667, 0.1192], ["Si", 0.0, 0.1667, 0.1192], ["C", 0.1667, 0.6667, 0.1341], ["C", 0.3333, 0.0, 0.1341], ["C", 0.1667, 0.1667, 0.1341], ["C", 0.3333, 0.5, 0.1341], ["C", 0.5, 0.8333, 0.1341], ["C", 0.5, 0.3333, 0.1341], ["C", 0.6667, 0.6667, 0.1341], ["C", 0.8333, 0.0, 0.1341], ["C", 0.6667, 0.1667, 0.1341], ["C", 0.8333, 0.5, 0.1341], ["C", 0.0, 0.8333, 0.1341], ["C", 0.0, 0.3333, 0.1341], ["Si", 0.1667, 0.6667, 0.1788], ["Si", 0.3333, 0.0, 0.1788], ["Si", 0.1667, 0.1667, 0.1788], ["Si", 0.3333, 0.5, 0.1788], ["Si", 0.5, 0.8333, 0.1788], ["Si", 0.5, 0.3333, 0.1788], ["Si", 0.6667, 0.6667, 0.1788], ["Si", 0.8333, 0.0, 0.1788], ["Si", 0.6667, 0.1667, 0.1788], ["Si", 0.8333, 0.5, 0.1788], ["Si", 0.0, 0.8333, 0.1788], ["Si", 0.0, 0.3333, 0.1788], ["C", 1.0, 0.5, 0.1936], ["C", 0.1667, 0.8333, 0.1936], ["C", 0.0, 0.0, 0.1936], ["C", 0.1667, 0.3333, 0.1936], ["C", 0.3333, 0.6667, 0.1936], ["C", 0.3333, 0.1667, 0.1936], ["C", 0.5, 0.5, 0.1936], ["C", 0.6667, 0.8333, 0.1936], ["C", 0.5, 1.0, 0.1936], ["C", 0.6667, 0.3333, 0.1936], ["C", 0.8333, 0.6667, 0.1936], ["C", 0.8333, 0.1667, 0.1936], ["Si", 1.0, 0.5, 0.2384], ["Si", 0.1667, 0.8333, 0.2384], ["Si", 0.0, 0.0, 0.2384], ["Si", 0.1667, 0.3333, 0.2384], ["Si", 0.3333, 0.6667, 0.2384], ["Si", 0.3333, 0.1667, 0.2384], ["Si", 0.5, 0.5, 0.2384], ["Si", 0.6667, 0.8333, 0.2384], ["Si", 0.5, 1.0, 0.2384], ["Si", 0.6667, 0.3333, 0.2384], ["Si", 0.8333, 0.6667, 0.2384], ["Si", 0.8333, 0.1667, 0.2384], ["C", 0.1667, 0.6667, 0.2534], ["C", 0.3333, 0.0, 0.2534], ["C", 0.1667, 0.1667, 0.2534], ["C", 0.3333, 0.5, 0.2534], ["C", 0.5, 0.8333, 0.2534], ["C", 0.5, 0.3333, 0.2534], ["C", 0.6667, 0.6667, 0.2534], ["C", 0.8333, 0.0, 0.2534], ["C", 0.6667, 0.1667, 0.2534], ["C", 0.8333, 0.5, 0.2534], ["C", 0.0, 0.8333, 0.2534], ["C", 0.0, 0.3333, 0.2534], ["H", 0.1667, 0.6667, 0.2787], ["H", 0.3333, 0.0, 0.2787], ["H", 0.1667, 0.1667, 0.2787], ["H", 0.3333, 0.5, 0.2787], ["H", 0.5, 0.8333, 0.2787], ["H", 0.5, 0.3333, 0.2787], ["H", 0.6667, 0.6667, 0.2787], ["H", 0.8333, 0.0, 0.2787], ["H", 0.6667, 0.1667, 0.2787], ["H", 0.8333, 0.5, 0.2787], ["H", 0.0, 0.8333, 0.2787], ["H", 0.0, 0.3333, 0.2787], ["O", 0.3951, 0.7504, 0.8452], ["Hf", 0.1538, 0.4976, 0.9309], ["O", 0.6249, 0.922, 0.7591], ["O", 0.5197, 0.6874, 0.9065], ["O", 0.2403, 0.4035, 0.8981], ["O", 0.4031, 0.5501, 0.7427], ["O", 0.9056, 0.21, 0.7592], ["O", 0.3937, 0.9545, 0.8928], ["O", 0.3283, 0.6688, 0.9596], ["O", 0.2016, 0.1122, 0.9015], ["O", 0.824, 0.6539, 0.9618], ["O", 0.9739, 0.4153, 0.9037], ["Hf", 0.4595, 0.8483, 0.9236], ["O", 0.7161, 0.5635, 0.903], ["O", 0.2851, 0.8846, 0.8062], ["O", 0.1807, 0.3496, 0.9599], ["O", 0.0916, 0.495, 0.7464], ["O", 0.178, 0.0911, 0.8104], ["Hf", 0.0817, 0.4855, 0.7972], ["Hf", 0.1681, 0.6839, 0.7207], ["O", 0.8018, 0.5035, 0.7498], ["Y", 0.1651, 0.212, 0.8567], ["O", 0.5874, 0.9825, 0.8227], ["Hf", 0.1283, 0.9788, 0.7201], ["Y", 0.5137, 0.1541, 0.7216], ["O", 0.8503, 0.0224, 0.8055], ["Hf", 0.7911, 0.5224, 0.7957], ["O", 0.6512, 0.9796, 0.8946], ["O", 0.8705, 0.8514, 0.9126], ["Hf", 0.8857, 0.3919, 0.8599], ["Hf", 0.7639, 0.841, 0.7739], ["O", 0.2954, 0.5974, 0.7954], ["Hf", 0.6925, 0.5319, 0.7168], ["O", 0.1823, 0.3603, 0.6867], ["O", 0.6811, 0.7065, 0.7373], ["O", 0.8514, 0.3663, 0.8042], ["O", 0.2686, 0.6702, 0.9017], ["O", 0.3015, 0.0754, 0.7511], ["O", 0.8388, 0.6629, 0.6859], ["O", 0.0437, 0.8357, 0.8417], ["O", 0.7297, 0.7797, 0.855], ["O", 0.3541, 0.7874, 0.7461], ["O", 0.5759, 0.7222, 0.7988], ["Hf", 0.513, 0.7568, 0.7228], ["O", 0.4935, 0.979, 0.9599], ["O", 0.1624, 0.8417, 0.961], ["Hf", 0.4096, 0.1961, 0.7925], ["O", 0.5101, 0.3517, 0.7361], ["Hf", 0.3372, 0.3589, 0.722], ["Y", 0.8072, 0.4478, 0.9312], ["O", 0.3697, 0.4436, 0.8405], ["O", 0.8238, 0.5343, 0.8474], ["O", 0.5001, 0.0002, 0.6879], ["O", 0.3064, 0.1447, 0.9622], ["O", 0.1199, 0.2094, 0.7324], ["O", 0.9996, 0.007, 0.9609], ["O", 0.0812, 0.3, 0.8144], ["O", 0.0024, 0.9911, 0.687], ["Hf", 0.072, 0.1654, 0.7799], ["O", 0.0908, 0.7954, 0.7441], ["O", 0.6458, 0.8313, 0.6863], ["O", 0.9914, 0.9569, 0.7606], ["O", 0.5661, 0.4211, 0.7985], ["O", 0.0255, 0.6396, 0.7959], ["O", 0.8457, 0.7319, 0.7965], ["Hf", 0.3758, 0.5914, 0.8713], ["O", 0.7732, 0.1853, 0.8448], ["O", 0.6407, 0.3232, 0.9621], ["O", 0.6656, 0.3447, 0.6884], ["Hf", 0.7424, 0.1487, 0.7926], ["O", 0.0464, 0.7595, 0.8995], ["Y", 0.8554, 0.0524, 0.926], ["Hf", 0.6794, 0.681, 0.9335], ["O", 0.5085, 0.5103, 0.9601], ["O", 0.3345, 0.6832, 0.689], ["Hf", 0.7572, 0.9722, 0.8515], ["Hf", 0.4293, 0.8192, 0.7953], ["Y", 0.2074, 0.7799, 0.8606], ["O", 0.3009, 0.3109, 0.7751], ["O", 0.456, 0.1677, 0.8372], ["Hf", 0.5614, 0.1108, 0.8666], ["O", 0.3182, 0.1621, 0.6901], ["O", 0.841, 0.1853, 0.9609], ["O", 0.168, 0.8417, 0.6879], ["O", 0.0093, 0.5071, 0.962], ["Hf", 0.4319, 0.5117, 0.7947], ["Hf", 0.0946, 0.929, 0.9286], ["Hf", 0.8686, 0.7221, 0.8705], ["O", 0.0947, 0.5308, 0.8462], ["Hf", 0.0836, 0.8541, 0.7937], ["O", 0.6713, 0.8492, 0.9592], ["Hf", 0.0044, 0.3142, 0.7169], ["Y", 0.3439, 0.31, 0.9313], ["O", 0.8469, 0.1874, 0.6879], ["O", 0.0206, 0.5028, 0.6889], ["O", 0.6904, 0.291, 0.8894], ["O", 0.9424, 0.0981, 0.8744], ["O", 0.4982, 0.4985, 0.6874], ["O", 0.5755, 0.1629, 0.774]]}, "structure_after_r2scan": {"lattice_angstrom": [[9.228, 5.328, 0.0], [-9.228, 5.328, 0.0], [0.0, 0.0, 42.241]], "sites_fractional": [["Si", 0.0026, 0.4995, 0.6495], ["Si", 0.1675, 0.8347, 0.6483], ["Si", 0.9988, 0.9981, 0.649], ["Si", 0.1698, 0.3372, 0.6477], ["Si", 0.3353, 0.6696, 0.6492], ["Si", 0.3308, 0.1653, 0.6498], ["Si", 0.5011, 0.5004, 0.6484], ["Si", 0.6647, 0.833, 0.6487], ["Si", 0.5006, 0.9985, 0.6494], ["Si", 0.6678, 0.3339, 0.6492], ["Si", 0.8362, 0.6671, 0.6479], ["Si", 0.834, 0.1678, 0.6492], ["C", 0.1675, 0.6674, 0.6346], ["C", 0.334, 0.0012, 0.6345], ["C", 0.1665, 0.1675, 0.6345], ["C", 0.3361, 0.5034, 0.634], ["C", 0.4994, 0.8334, 0.6334], ["C", 0.499, 0.332, 0.6346], ["C", 0.6679, 0.6669, 0.634], ["C", 0.833, 0.0001, 0.6347], ["C", 0.6672, 0.167, 0.6346], ["C", 0.8355, 0.4989, 0.6342], ["C", 0.0014, 0.8339, 0.6334], ["C", 0.0015, 0.3339, 0.6339], ["Si", 0.1667, 0.6667, 0.5894], ["Si", 0.3335, 0.0004, 0.5895], ["Si", 0.1667, 0.1666, 0.5894], ["Si", 0.3341, 0.501, 0.5892], ["Si", 0.4995, 0.8332, 0.5892], ["Si", 0.4995, 0.3326, 0.5895], ["Si", 0.6666, 0.6666, 0.5893], ["Si", 0.8331, 1.0, 0.5896], ["Si", 0.6667, 0.1667, 0.5896], ["Si", 0.8339, 0.4994, 0.5894], ["Si", 0.0002, 0.8333, 0.589], ["Si", 1.0, 0.3334, 0.5892], ["C", 0.1667, 0.5, 0.5744], ["C", 0.3333, 0.8333, 0.5744], ["C", 0.1667, 1.0, 0.5744], ["C", 0.3333, 0.3333, 0.5744], ["C", 0.5, 0.6667, 0.5744], ["C", 0.5, 0.1667, 0.5744], ["C", 0.6667, 0.5, 0.5744], ["C", 0.8333, 0.8333, 0.5744], ["C", 0.6667, 1.0, 0.5744], ["C", 0.8333, 0.3333, 0.5744], ["C", 0.0, 0.6667, 0.5744], ["C", 0.0, 0.1667, 0.5744], ["Si", 0.1667, 0.5, 0.5295], ["Si", 0.3333, 0.8333, 0.5295], ["Si", 0.1667, 1.0, 0.5295], ["Si", 0.3333, 0.3333, 0.5295], ["Si", 0.5, 0.6667, 0.5295], ["Si", 0.5, 0.1667, 0.5295], ["Si", 0.6667, 0.5, 0.5295], ["Si", 0.8333, 0.8333, 0.5295], ["Si", 0.6667, 1.0, 0.5295], ["Si", 0.8333, 0.3333, 0.5295], ["Si", 0.0, 0.6667, 0.5295], ["Si", 0.0, 0.1667, 0.5295], ["C", 0.1667, 0.6667, 0.5146], ["C", 0.3333, 0.0, 0.5146], ["C", 0.1667, 0.1667, 0.5146], ["C", 0.3333, 0.5, 0.5146], ["C", 0.5, 0.8333, 0.5146], ["C", 0.5, 0.3333, 0.5146], ["C", 0.6667, 0.6667, 0.5146], ["C", 0.8333, 0.0, 0.5146], ["C", 0.6667, 0.1667, 0.5146], ["C", 0.8333, 0.5, 0.5146], ["C", 0.0, 0.8333, 0.5146], ["C", 0.0, 0.3333, 0.5146], ["Si", 0.1667, 0.6667, 0.4699], ["Si", 0.3333, 0.0, 0.4699], ["Si", 0.1667, 0.1667, 0.4699], ["Si", 0.3333, 0.5, 0.4699], ["Si", 0.5, 0.8333, 0.4699], ["Si", 0.5, 0.3333, 0.4699], ["Si", 0.6667, 0.6667, 0.4699], ["Si", 0.8333, 0.0, 0.4699], ["Si", 0.6667, 0.1667, 0.4699], ["Si", 0.8333, 0.5, 0.4699], ["Si", 0.0, 0.8333, 0.4699], ["Si", 0.0, 0.3333, 0.4699], ["C", 1.0, 0.5, 0.4552], ["C", 0.1667, 0.8333, 0.4552], ["C", 0.0, 0.0, 0.4552], ["C", 0.1667, 0.3333, 0.4552], ["C", 0.3333, 0.6667, 0.4552], ["C", 0.3333, 0.1667, 0.4552], ["C", 0.5, 0.5, 0.4552], ["C", 0.6667, 0.8333, 0.4552], ["C", 0.5, 1.0, 0.4552], ["C", 0.6667, 0.3333, 0.4552], ["C", 0.8333, 0.6667, 0.4552], ["C", 0.8333, 0.1667, 0.4552], ["Si", 1.0, 0.5, 0.4103], ["Si", 0.1667, 0.8333, 0.4103], ["Si", 0.0, 0.0, 0.4103], ["Si", 0.1667, 0.3333, 0.4103], ["Si", 0.3333, 0.6667, 0.4103], ["Si", 0.3333, 0.1667, 0.4103], ["Si", 0.5, 0.5, 0.4103], ["Si", 0.6667, 0.8333, 0.4103], ["Si", 0.5, 1.0, 0.4103], ["Si", 0.6667, 0.3333, 0.4103], ["Si", 0.8333, 0.6667, 0.4103], ["Si", 0.8333, 0.1667, 0.4103], ["C", 0.1667, 0.6667, 0.3954], ["C", 0.3333, 0.0, 0.3954], ["C", 0.1667, 0.1667, 0.3954], ["C", 0.3333, 0.5, 0.3954], ["C", 0.5, 0.8333, 0.3954], ["C", 0.5, 0.3333, 0.3954], ["C", 0.6667, 0.6667, 0.3954], ["C", 0.8333, 0.0, 0.3954], ["C", 0.6667, 0.1667, 0.3954], ["C", 0.8333, 0.5, 0.3954], ["C", 0.0, 0.8333, 0.3954], ["C", 0.0, 0.3333, 0.3954], ["H", 0.1667, 0.6667, 0.3701], ["H", 0.3333, 0.0, 0.3701], ["H", 0.1667, 0.1667, 0.3701], ["H", 0.3333, 0.5, 0.3701], ["H", 0.5, 0.8333, 0.3701], ["H", 0.5, 0.3333, 0.3701], ["H", 0.6667, 0.6667, 0.3701], ["H", 0.8333, 0.0, 0.3701], ["H", 0.6667, 0.1667, 0.3701], ["H", 0.8333, 0.5, 0.3701], ["H", 0.0, 0.8333, 0.3701], ["H", 0.0, 0.3333, 0.3701], ["Si", 0.0007, 0.5006, 0.0011], ["Si", 0.166, 0.8338, 0.9997], ["Si", 0.9988, 0.0004, 0.0001], ["Si", 0.1672, 0.3334, 0.0002], ["Si", 0.3326, 0.6667, 0.9993], ["Si", 0.3285, 0.1606, 0.0008], ["Si", 0.5005, 0.5, 0.0], ["Si", 0.6668, 0.837, 0.9993], ["Si", 0.4982, 0.9963, 0.9984], ["Si", 0.6586, 0.3273, 0.0001], ["Si", 0.8326, 0.6634, 0.0006], ["Si", 0.8332, 0.1705, 0.9992], ["C", 0.1671, 0.6677, 0.0147], ["C", 0.3337, 0.9977, 0.0148], ["C", 0.1644, 0.1661, 0.0151], ["C", 0.3337, 0.5006, 0.0143], ["C", 0.4992, 0.8316, 0.0142], ["C", 0.4952, 0.3316, 0.015], ["C", 0.6667, 0.6684, 0.0141], ["C", 0.8327, 0.0018, 0.0141], ["C", 0.6638, 0.1636, 0.0143], ["C", 0.8309, 0.4963, 0.0147], ["C", 0.9985, 0.8328, 0.0146], ["C", 0.0013, 0.3342, 0.0149], ["Si", 0.1671, 0.6672, 0.0595], ["Si", 0.3338, 0.9995, 0.0594], ["Si", 0.166, 0.1667, 0.0597], ["Si", 0.3334, 0.5001, 0.0594], ["Si", 0.4998, 0.833, 0.0592], ["Si", 0.4989, 0.3329, 0.0596], ["Si", 0.6665, 0.6672, 0.0593], ["Si", 0.833, 0.0002, 0.0592], ["Si", 0.6658, 0.1656, 0.0591], ["Si", 0.8329, 0.4991, 0.0595], ["Si", 0.9997, 0.8332, 0.0594], ["Si", 0.0002, 0.3332, 0.0596], ["C", 0.1667, 0.5, 0.0744], ["C", 0.3333, 0.8333, 0.0744], ["C", 0.1667, 1.0, 0.0744], ["C", 0.3333, 0.3333, 0.0744], ["C", 0.5, 0.6667, 0.0744], ["C", 0.5, 0.1667, 0.0744], ["C", 0.6667, 0.5, 0.0744], ["C", 0.8333, 0.8333, 0.0744], ["C", 0.6667, 1.0, 0.0744], ["C", 0.8333, 0.3333, 0.0744], ["C", 0.0, 0.6667, 0.0744], ["C", 0.0, 0.1667, 0.0744], ["Si", 0.1667, 0.5, 0.1192], ["Si", 0.3333, 0.8333, 0.1192], ["Si", 0.1667, 1.0, 0.1192], ["Si", 0.3333, 0.3333, 0.1192], ["Si", 0.5, 0.6667, 0.1192], ["Si", 0.5, 0.1667, 0.1192], ["Si", 0.6667, 0.5, 0.1192], ["Si", 0.8333, 0.8333, 0.1192], ["Si", 0.6667, 1.0, 0.1192], ["Si", 0.8333, 0.3333, 0.1192], ["Si", 0.0, 0.6667, 0.1192], ["Si", 0.0, 0.1667, 0.1192], ["C", 0.1667, 0.6667, 0.1341], ["C", 0.3333, 0.0, 0.1341], ["C", 0.1667, 0.1667, 0.1341], ["C", 0.3333, 0.5, 0.1341], ["C", 0.5, 0.8333, 0.1341], ["C", 0.5, 0.3333, 0.1341], ["C", 0.6667, 0.6667, 0.1341], ["C", 0.8333, 0.0, 0.1341], ["C", 0.6667, 0.1667, 0.1341], ["C", 0.8333, 0.5, 0.1341], ["C", 0.0, 0.8333, 0.1341], ["C", 0.0, 0.3333, 0.1341], ["Si", 0.1667, 0.6667, 0.1788], ["Si", 0.3333, 0.0, 0.1788], ["Si", 0.1667, 0.1667, 0.1788], ["Si", 0.3333, 0.5, 0.1788], ["Si", 0.5, 0.8333, 0.1788], ["Si", 0.5, 0.3333, 0.1788], ["Si", 0.6667, 0.6667, 0.1788], ["Si", 0.8333, 0.0, 0.1788], ["Si", 0.6667, 0.1667, 0.1788], ["Si", 0.8333, 0.5, 0.1788], ["Si", 0.0, 0.8333, 0.1788], ["Si", 0.0, 0.3333, 0.1788], ["C", 1.0, 0.5, 0.1936], ["C", 0.1667, 0.8333, 0.1936], ["C", 0.0, 0.0, 0.1936], ["C", 0.1667, 0.3333, 0.1936], ["C", 0.3333, 0.6667, 0.1936], ["C", 0.3333, 0.1667, 0.1936], ["C", 0.5, 0.5, 0.1936], ["C", 0.6667, 0.8333, 0.1936], ["C", 0.5, 1.0, 0.1936], ["C", 0.6667, 0.3333, 0.1936], ["C", 0.8333, 0.6667, 0.1936], ["C", 0.8333, 0.1667, 0.1936], ["Si", 1.0, 0.5, 0.2384], ["Si", 0.1667, 0.8333, 0.2384], ["Si", 0.0, 0.0, 0.2384], ["Si", 0.1667, 0.3333, 0.2384], ["Si", 0.3333, 0.6667, 0.2384], ["Si", 0.3333, 0.1667, 0.2384], ["Si", 0.5, 0.5, 0.2384], ["Si", 0.6667, 0.8333, 0.2384], ["Si", 0.5, 1.0, 0.2384], ["Si", 0.6667, 0.3333, 0.2384], ["Si", 0.8333, 0.6667, 0.2384], ["Si", 0.8333, 0.1667, 0.2384], ["C", 0.1667, 0.6667, 0.2534], ["C", 0.3333, 0.0, 0.2534], ["C", 0.1667, 0.1667, 0.2534], ["C", 0.3333, 0.5, 0.2534], ["C", 0.5, 0.8333, 0.2534], ["C", 0.5, 0.3333, 0.2534], ["C", 0.6667, 0.6667, 0.2534], ["C", 0.8333, 0.0, 0.2534], ["C", 0.6667, 0.1667, 0.2534], ["C", 0.8333, 0.5, 0.2534], ["C", 0.0, 0.8333, 0.2534], ["C", 0.0, 0.3333, 0.2534], ["H", 0.1667, 0.6667, 0.2787], ["H", 0.3333, 0.0, 0.2787], ["H", 0.1667, 0.1667, 0.2787], ["H", 0.3333, 0.5, 0.2787], ["H", 0.5, 0.8333, 0.2787], ["H", 0.5, 0.3333, 0.2787], ["H", 0.6667, 0.6667, 0.2787], ["H", 0.8333, 0.0, 0.2787], ["H", 0.6667, 0.1667, 0.2787], ["H", 0.8333, 0.5, 0.2787], ["H", 0.0, 0.8333, 0.2787], ["H", 0.0, 0.3333, 0.2787], ["O", 0.3941, 0.7437, 0.845], ["Hf", 0.1526, 0.4913, 0.9314], ["O", 0.6241, 0.9108, 0.7595], ["O", 0.5158, 0.6776, 0.906], ["O", 0.2367, 0.3953, 0.8984], ["O", 0.4028, 0.5408, 0.743], ["O", 0.9035, 0.201, 0.7589], ["O", 0.3941, 0.9474, 0.8927], ["O", 0.3271, 0.6635, 0.9598], ["O", 0.2007, 0.1049, 0.9016], ["O", 0.8227, 0.6501, 0.9617], ["O", 0.9728, 0.4077, 0.9039], ["Hf", 0.4585, 0.8409, 0.9238], ["O", 0.7132, 0.5558, 0.903], ["O", 0.2859, 0.8761, 0.8058], ["O", 0.1798, 0.3446, 0.9603], ["O", 0.0932, 0.4876, 0.7466], ["O", 0.1774, 0.0811, 0.8102], ["Hf", 0.0832, 0.4776, 0.797], ["Hf", 0.1683, 0.6755, 0.7205], ["O", 0.8012, 0.4938, 0.7497], ["Y", 0.1657, 0.2038, 0.8568], ["O", 0.5886, 0.9745, 0.8231], ["Hf", 0.1284, 0.9699, 0.7196], ["Y", 0.5152, 0.1487, 0.7213], ["O", 0.85, 0.0133, 0.8054], ["Hf", 0.7925, 0.5139, 0.7957], ["O", 0.6512, 0.9708, 0.8945], ["O", 0.8692, 0.845, 0.9125], ["Hf", 0.8874, 0.3834, 0.86], ["Hf", 0.764, 0.8313, 0.7738], ["O", 0.2966, 0.589, 0.7956], ["Hf", 0.6931, 0.524, 0.7166], ["O", 0.1807, 0.3532, 0.6869], ["O", 0.6797, 0.6959, 0.7375], ["O", 0.853, 0.3589, 0.8042], ["O", 0.266, 0.6637, 0.9019], ["O", 0.3016, 0.0685, 0.7505], ["O", 0.8381, 0.6592, 0.6862], ["O", 0.0433, 0.8273, 0.8417], ["O", 0.733, 0.7736, 0.8549], ["O", 0.3537, 0.7767, 0.7463], ["O", 0.5774, 0.7128, 0.7994], ["Hf", 0.5125, 0.7473, 0.7226], ["O", 0.4923, 0.9736, 0.9597], ["O", 0.1611, 0.8383, 0.9612], ["Hf", 0.4111, 0.1876, 0.7922], ["O", 0.5107, 0.3448, 0.7367], ["Hf", 0.3372, 0.3503, 0.7219], ["Y", 0.8057, 0.441, 0.9308], ["O", 0.3667, 0.4349, 0.8405], ["O", 0.827, 0.5265, 0.8477], ["O", 0.4988, 0.9952, 0.6877], ["O", 0.3085, 0.1445, 0.9626], ["O", 0.1204, 0.2048, 0.7329], ["O", 0.9985, 0.0019, 0.9608], ["O", 0.079, 0.2906, 0.8141], ["O", 0.0046, 0.9888, 0.6872], ["Hf", 0.0719, 0.1561, 0.7799], ["O", 0.0911, 0.7861, 0.7442], ["O", 0.6469, 0.8271, 0.6867], ["O", 0.9915, 0.9484, 0.7603], ["O", 0.5679, 0.4124, 0.799], ["O", 0.0271, 0.6311, 0.7966], ["O", 0.8461, 0.7226, 0.7964], ["Hf", 0.3686, 0.582, 0.8709], ["O", 0.7742, 0.178, 0.8446], ["O", 0.6412, 0.3198, 0.9622], ["O", 0.6645, 0.3399, 0.6883], ["Hf", 0.7438, 0.141, 0.7927], ["O", 0.0447, 0.751, 0.8997], ["Y", 0.8548, 0.0476, 0.9261], ["Hf", 0.6773, 0.6746, 0.9332], ["O", 0.5078, 0.5053, 0.9603], ["O", 0.3343, 0.6762, 0.689], ["Hf", 0.7586, 0.9652, 0.8516], ["Hf", 0.4309, 0.8105, 0.7952], ["Y", 0.2076, 0.7739, 0.8605], ["O", 0.3014, 0.3017, 0.7756], ["O", 0.455, 0.1574, 0.8372], ["Hf", 0.5617, 0.1015, 0.8663], ["O", 0.3202, 0.1593, 0.69], ["O", 0.8412, 0.1812, 0.9609], ["O", 0.1685, 0.8359, 0.6879], ["O", 0.008, 0.5025, 0.962], ["Hf", 0.4331, 0.503, 0.7947], ["Hf", 0.0917, 0.9217, 0.9285], ["Hf", 0.8683, 0.713, 0.8706], ["O", 0.0989, 0.5222, 0.8468], ["Hf", 0.0846, 0.8455, 0.7935], ["O", 0.6697, 0.8435, 0.959], ["Hf", 0.0039, 0.307, 0.7168], ["Y", 0.3442, 0.306, 0.9313], ["O", 0.8458, 0.1831, 0.688], ["O", 0.0205, 0.4978, 0.6889], ["O", 0.6906, 0.2821, 0.8891], ["O", 0.9427, 0.093, 0.8746], ["O", 0.4986, 0.495, 0.6878], ["O", 0.5757, 0.1532, 0.774]]}, "definitions": "The barrier for holes is the channel's valence edge less the insulator's, and that for electrons is the insulator's conduction edge less the channel's. By our own rule, the glass's valence edge passes over one filled level for every 20 anions, which in oxides usually puts it 0.2 to 0.7 eV under the highest, and with nitrogen can put it further. Its conduction edge passes over up to as many empty levels that are spread over fewer than ten atoms.", "run_times": ["r²SCAN and HSE06 on the channel's crystal (8 atoms): 8 s on 16 vCPUs (Intel Xeon).", "melt, quench and vibrations of the glass with PET-MAD, 6 runs (87 atoms): 1,227 to 1,283 s each on 4 vCPUs (AMD EPYC).", "r²SCAN relaxation of the glass in the DFT code, 6 runs (87 atoms): 89 to 566 s each on 16 vCPUs (AMD EPYC, Intel Xeon).", "levels of the glass in the DFT code, once with HSE06 and twice with dielectric-dependent PBE0, 6 runs (87 atoms): 328 to 394 s each on 16 vCPUs (AMD EPYC).", "melt and quench of the insulator on the channel with PET-MAD, 10 runs (267 atoms): 871 to 2,820 s each on 16 vCPUs (AMD EPYC, Intel Xeon).", "r²SCAN relaxation of the stack in the DFT code, 10 runs (363 atoms): 194 to 399 s each on 16 vCPUs (AMD EPYC, Intel Xeon)."]}